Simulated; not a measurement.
{"title": "The residual resistivity of IrAl (CsCl type) with vacancies on sites of Ir, 2.8 for each 100 of all its sites, which is 6% of its Ir sites", "composition, at.%": {"Ir": 48.5, "Al": 51.5}, "the perfect crystal": "IrAl (CsCl type), Pm-3m (221)", "series": ["The residual resistivity of IrAl (CsCl type) with vacancies on sites of Ir", "The residual resistivity of IrAl (CsCl type) with defects, about 3 for each 100 of all the crystal's sites", "The residual resistivity of aluminides with vacancies on sites of the other element, about 3 for each 100 of all the crystal's sites"], "method": "The Kubo–Greenwood formula, summed by our own script on the levels and velocities of plane-wave PAW DFT in VASP 6.6.1, in r²SCAN, PBEsol and LDA, all on structures that PBEsol relaxed at 400 eV on 2×2×2 k-points. Each method has one self-consistent run on each cell, on 8 other inequivalent k-points, at 400 eV, with a Gaussian smearing of 0.1 eV and the PBE PAW datasets Al and Ir. The runs have no spin, and no moments were tried. A periodic cell conducts perfectly by itself, so each one's conductivity, as a mean over directions, was summed with an added scattering rate η of 0.1 to 0.5 eV (a Lorentzian's half width), and fitted to 1/(ρ + aη) + cη. The result is the cells' mean ρ, and the extrapolation is our own. The atoms are at rest, so it leaves out phonons, as well as grain boundaries, surfaces, spin–orbit coupling and localisation beyond the cell.", "structures found by": "Three supercells of different shapes each had 106 Ir and 106 Al sites. In each, 6 random Ir atoms were taken out. Each cell was shaken and relaxed on the learned potential PET-MAD, and PBEsol then relaxed its atoms and its cell. The disorder is frozen in, and wasn't annealed. We didn't calculate whether the crystal would hold so much, or would hold it in this form, so a real film may instead have other defects, clusters or a second phase.", "our tests": "We compared about 680 of our results with about 3 defects for each 100 sites, in PBEsol, with the dilute limit by another method and program, which they needn't match exactly. In hosts with ample carriers, about 530 defects with no spin gave a median of 0.99 times that limit, with four fifths between 0.78 and 1.22 times, and all between 0.3 and 2.5. Another 70 weak scatterers, whose limit is under 5 µΩ·cm, gave 0.8 to 2.3 times, and 34 that were run with spin 0.2 to 1.9. In semimetals and other hosts with few carriers, 46 gave 0.1 to 3.3 times. That leaves out the cases that we call unresolved and ten whose guests lay in another place, and no larger amount was compared. The functionals share these errors, so their spread is no bound on them.", "lab check": "This method narrowly passed its lab check on crystals. r²SCAN (or PBEsol, for three with moments) was off by a factor of 1.32 on average, where our limit for passing is 1.35, against the measured residual resistivities of 21 crystals with 2 to 26% of vacancies or solutes. It gave 0.6 to 1.3 times the measured value, but 3.5 times for one nitride whose perfect crystal is unstable. It put in the right order all ten pairs that differ only in amount, and whose measured values differ by over 20%. None had interstitials or exchanged atoms, and none was of NiAl, TiN, Ru, Mo, Rh or Ir.", "doubts": ["Spin–orbit coupling, which these values lack, raised the resistivity of a lone defect of their sort by 69% in our other runs.", "Some of these results are doubtful; see the notes after them."], "results": {"r²SCAN": {"the residual resistivity, in µΩ·cm": 25.1, "the same from each cell alone, µΩ·cm": [24.1, 19.0, 32.3], "the same from η of 0.2 to 0.6 eV, µΩ·cm": 30.4, "the same for the perfect crystal, which should give zero, µΩ·cm": 1.2, "states at the Fermi level, per eV and atom": 0.15, "the perfect crystal's states there": 0.18}, "PBEsol": {"the residual resistivity, in µΩ·cm": 24.2, "the same from each cell alone, µΩ·cm": [24.0, 17.9, 30.6], "the same from η of 0.2 to 0.6 eV, µΩ·cm": 29.8, "the same for the perfect crystal, which should give zero, µΩ·cm": 2.0, "states at the Fermi level, per eV and atom": 0.16, "the perfect crystal's states there": 0.19}, "LDA": {"the residual resistivity, in µΩ·cm": 23.6, "the same from each cell alone, µΩ·cm": [23.3, 17.3, 30.3], "the same from η of 0.2 to 0.6 eV, µΩ·cm": 29.3, "the same for the perfect crystal, which should give zero, µΩ·cm": 2.2, "states at the Fermi level, per eV and atom": 0.16, "the perfect crystal's states there": 0.19}}, "the methods' range, as % of their mean": 6, "the resistivity over the number of defects for each 100 of all the sites, µΩ·cm": {"r²SCAN": 8.9, "PBEsol": 8.6, "LDA": 8.3}, "the relaxed cells, in PBEsol": {"density, g/cm³": 13.1, "the perfect crystal's density, g/cm³": 13.6, "swelling over the perfect crystal with as many sites, % by volume (unsure by 0.5 points or more)": -1.0, "the largest principal strain of any cell against the perfect crystal, at equal volumes, % (unsure by up to 2 points)": 0.2, "rms move of the atoms from their sites, Å": 0.06, "shortest and typical distance from an atom of the first element to the nearest of the second, Å": {"Ir–Ir": [2.92, 2.96], "Ir–Al": [2.52, 2.57], "Al–Al": [2.71, 2.96]}}, "the first cell": {"vectors, Å": [[-0.002, -11.914, 5.96], [2.987, -5.96, -11.926], [14.913, 2.979, 2.976]], "atoms, Å": [["Al", 4.39, -10.29, -7.54], ["Al", 4.48, -16.4, -4.47], ["Al", 4.55, -13.34, -4.55], ["Al", 4.48, -13.4, -1.51], ["Al", 4.5, -10.42, -4.53], ["Al", 4.47, -10.41, -1.49], ["Al", 4.55, -10.5, 1.6], ["Al", 4.52, -10.51, 4.42], ["Al", 4.47, -7.57, -7.46], ["Al", 4.56, -7.53, -4.57], ["Al", 4.47, -7.45, -1.49], ["Al", 4.46, -7.43, 1.52], ["Al", 4.4, -7.37, 4.56], ["Al", 4.48, -4.46, -7.46], ["Al", 4.49, -4.49, -4.5], ["Al", 4.46, -4.48, -1.51], ["Al", 4.48, -4.46, 1.48], ["Al", 7.42, -10.41, -7.42], ["Al", 4.54, -13.34, 1.55], ["Al", 4.52, -1.44, -1.57], ["Al", 4.54, -1.43, 1.58], ["Al", 7.51, -16.47, -4.39], ["Al", 7.39, -13.34, -4.55], ["Al", 7.44, -13.39, -1.51], ["Al", 7.43, -10.42, -4.52], ["Al", 7.45, -10.42, -1.48], ["Al", 7.36, -10.5, 1.59], ["Al", 7.37, -10.5, 4.4], ["Al", 7.46, -7.44, -7.46], ["Al", 7.38, -7.53, -4.56], ["Al", 7.44, -7.46, -1.48], ["Al", 7.44, -7.45, 1.51], ["Al", 7.44, -7.45, 4.49], ["Al", 10.43, -13.41, -4.48], ["Al", 7.52, -4.55, -7.54], ["Al", 7.44, -4.48, -4.48], ["Al", 7.44, -4.47, -1.49], ["Al", 7.45, -4.45, 1.5], ["Al", 10.46, -10.42, -7.45], ["Al", 7.37, -13.33, 1.56], ["Al", 7.37, -1.42, -1.57], ["Al", 7.38, -1.41, 1.57], ["Al", 10.35, -7.35, -7.53], ["Al", 10.35, -4.54, -10.36], ["Al", 10.42, -13.41, -1.49], ["Al", 10.45, -10.42, -4.48], ["Al", 10.43, -10.43, -1.49], ["Al", 10.44, -10.44, 1.49], ["Al", 10.44, -10.44, 4.47], ["Al", 10.43, -7.44, -4.48], ["Al", 10.42, -7.44, -1.49], ["Al", 10.44, -7.44, 1.49], ["Al", 10.43, -7.46, 4.47], ["Al", 13.42, -13.44, -4.48], ["Al", 10.34, -4.54, -7.53], ["Al", 10.41, -4.47, -4.48], ["Al", 10.41, -4.46, -1.49], ["Al", 10.44, -4.44, 1.49], ["Al", 10.45, -4.45, 4.47], ["Al", 10.43, -1.5, -4.48], ["Al", 10.43, -1.49, -1.5], ["Al", 10.45, -1.48, 1.48], ["Al", 13.43, -7.43, -7.45], ["Al", 10.45, 1.47, 1.48], ["Al", 13.43, -13.43, -1.5], ["Al", 13.43, -10.42, -4.48], ["Al", 13.43, -10.44, -1.5], ["Al", 13.43, -10.43, 1.48], ["Al", 13.44, -10.44, 4.44], ["Al", 13.41, -7.44, -4.48], ["Al", 13.42, -7.44, -1.51], ["Al", 13.43, -7.43, 1.48], ["Al", 13.43, -7.44, 4.47], ["Al", 13.43, -7.46, 7.45], ["Al", 13.43, -4.48, -7.46], ["Al", 13.5, -4.39, -4.41], ["Al", 13.5, -4.39, -1.59], ["Al", 13.43, -4.45, 1.49], ["Al", 13.45, -4.46, 4.49], ["Al", 16.42, -10.42, -4.47], ["Al", 13.51, -1.59, -4.42], ["Al", 13.52, -1.58, -1.6], ["Al", 13.45, -1.49, 1.48], ["Al", 13.53, -1.4, 4.57], ["Al", 13.44, 1.47, 1.47], ["Al", 16.5, -4.56, -7.37], ["Al", 16.42, -13.41, -1.5], ["Al", 16.42, -10.42, -1.51], ["Al", 16.43, -10.42, 1.47], ["Al", 1.5, -13.41, 1.47], ["Al", 16.47, -7.36, -4.55], ["Al", 16.4, -7.44, -1.5], ["Al", 1.51, -10.41, -1.5], ["Al", 1.5, -10.42, 1.5], ["Al", 1.5, -10.45, 4.49], ["Al", 16.42, -4.48, -4.48], ["Al", 16.33, -4.39, -1.6], ["Al", 1.51, -7.44, -1.49], ["Al", 1.51, -7.44, 1.52], ["Al", 4.57, -13.32, -7.36], ["Al", 16.35, -1.58, -4.41], ["Al", 1.44, -4.56, -4.58], ["Al", 1.52, -4.47, -1.51], ["Al", 1.44, -4.39, 1.55], ["Al", 1.5, -1.51, -1.5], ["Al", 4.41, -7.54, -10.34], ["Ir", 3.01, -11.94, -8.91], ["Ir", 0.0, -0.02, 0.0], ["Ir", 3.0, -14.89, -5.97], ["Ir", 2.99, -14.86, -3.0], ["Ir", 2.98, -11.9, -5.97], ["Ir", 2.99, -11.89, -3.0], ["Ir", 2.99, -11.91, 0.0], ["Ir", 2.94, -11.92, 2.97], ["Ir", 2.97, -8.95, -5.93], ["Ir", 2.98, -8.92, -2.97], ["Ir", 3.0, -8.94, 0.03], ["Ir", 2.99, -8.93, 3.01], ["Ir", 2.96, -5.94, -8.94], ["Ir", 3.03, -5.98, -5.98], ["Ir", 2.99, -5.97, -3.02], ["Ir", 2.99, -5.95, -0.01], ["Ir", 2.98, -5.93, 2.99], ["Ir", 3.0, -2.98, -5.97], ["Ir", 2.98, -2.99, -3.02], ["Ir", 3.01, -2.98, -0.02], ["Ir", 2.98, -0.05, 0.02], ["Ir", 5.99, -14.95, -5.96], ["Ir", 5.97, -14.89, -3.0], ["Ir", 5.96, -11.89, -3.02], ["Ir", 5.96, -11.89, -0.01], ["Ir", 6.02, -8.95, -8.95], ["Ir", 5.96, -8.96, -2.99], ["Ir", 5.96, -8.93, 0.03], ["Ir", 5.95, -8.9, 3.02], ["Ir", 5.95, -8.94, 5.97], ["Ir", 5.92, -5.98, -8.94], ["Ir", 5.99, -5.95, -5.99], ["Ir", 5.96, -6.01, -2.99], ["Ir", 5.96, -5.96, 0.0], ["Ir", 5.96, -5.95, 3.0], ["Ir", 5.98, -2.95, -5.98], ["Ir", 5.95, -3.02, -2.99], ["Ir", 5.97, -2.97, 0.0], ["Ir", 5.99, -3.0, 2.99], ["Ir", 5.96, -0.01, 0.0], ["Ir", 8.93, -14.85, -2.99], ["Ir", 8.96, -11.9, -5.96], ["Ir", 8.94, -11.88, -3.0], ["Ir", 8.94, -11.91, 0.0], ["Ir", 8.97, -11.91, 2.98], ["Ir", 8.96, -8.95, -5.97], ["Ir", 8.93, -8.92, -2.99], ["Ir", 8.94, -8.94, 0.02], ["Ir", 8.94, -8.94, 2.98], ["Ir", 8.92, -8.96, 5.96], ["Ir", 8.93, -5.97, -5.93], ["Ir", 8.92, -5.97, -2.96], ["Ir", 8.94, -5.95, 0.02], ["Ir", 8.96, -5.95, 2.99], ["Ir", 8.92, -2.97, -5.96], ["Ir", 8.9, -2.97, -2.98], ["Ir", 8.92, -2.95, 0.0], ["Ir", 8.96, -2.96, 2.99], ["Ir", 8.93, 0.0, 0.0], ["Ir", 11.92, -14.9, -2.99], ["Ir", 11.96, -11.92, -5.96], ["Ir", 11.93, -11.92, -2.99], ["Ir", 11.94, -11.93, 0.0], ["Ir", 11.97, -11.93, 2.96], ["Ir", 11.95, -8.92, -5.97], ["Ir", 11.91, -8.94, -2.98], ["Ir", 11.93, -8.93, -0.01], ["Ir", 11.94, -8.93, 2.97], ["Ir", 11.92, -8.95, 5.93], ["Ir", 11.97, -5.95, -8.95], ["Ir", 11.9, -5.94, -5.96], ["Ir", 11.91, -5.95, -2.98], ["Ir", 11.93, -5.94, -0.01], ["Ir", 11.94, -5.95, 2.98], ["Ir", 11.94, -5.96, 5.96], ["Ir", 11.91, -2.99, -5.98], ["Ir", 11.89, -2.98, -2.99], ["Ir", 11.94, -2.98, -0.01], ["Ir", 11.96, -2.96, 2.99], ["Ir", 11.95, -0.02, -0.03], ["Ir", 11.98, -0.01, 2.98], ["Ir", 14.93, -14.92, -3.02], ["Ir", 14.92, -11.94, -3.0], ["Ir", 14.92, -11.92, -0.02], ["Ir", 14.94, -11.89, 2.94], ["Ir", 14.94, -8.93, -5.97], ["Ir", 14.9, -8.96, -3.0], ["Ir", 14.91, -8.93, -0.01], ["Ir", 14.92, -8.9, 2.96], ["Ir", 14.89, -8.96, 5.95], ["Ir", 14.89, -5.95, -5.96], ["Ir", 14.89, -5.99, -2.99], ["Ir", 14.91, -5.95, -0.01], ["Ir", 14.92, -5.94, 2.98], ["Ir", 14.93, -5.98, 5.98], ["Ir", 14.91, -2.99, -6.01], ["Ir", 14.92, -2.99, 0.01], ["Ir", 14.93, -2.97, 3.01], ["Ir", 14.92, -0.03, -0.06], ["Ir", 14.94, 0.0, 2.95]]}, "notes_on_the_results": {"doubts": ["In r²SCAN, PBEsol and LDA the cells differ so much that the value is over 15% unsure.", "In r²SCAN, PBEsol and LDA a higher range of η moves the value by over 20%.", "The perfect crystal should give zero, but gives 2.2 µΩ·cm in LDA, as the fit can take low transitions between a crystal's own bands for scattering. This value may be too high by about as much."]}, "run_times": ["relaxations with the learned potential PET-MAD, and not DFT, 4 runs (206 to 212 atoms): 32 to 33 s each on 4 vCPUs (AMD EPYC).", "PBEsol relaxation, in VASP, 4 runs (206 to 212 atoms): 726 to 1,524 s each on 32 vCPUs (AMD EPYC).", "r²SCAN single point with optical matrix elements, in VASP, 6 runs (206 to 212 atoms): 1,581 to 2,170 s each on 32 vCPUs (AMD EPYC).", "PBEsol single point with optical matrix elements, in VASP, 6 runs (206 to 212 atoms): 1,121 to 2,671 s each on 32 vCPUs (AMD EPYC, Intel Xeon).", "LDA single point with optical matrix elements, in VASP, 6 runs (206 to 212 atoms): 776 to 6,856 s each on 32 vCPUs (AMD EPYC, Intel Xeon)."]}